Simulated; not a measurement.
{"material": "amorphous SiO₂/largely crystalline HfO₂ with an oxide layer of 50% In and 50% U", "family": "dipole layers between amorphous silica and largely crystalline hafnia", "design": {"dopant": "U", "codopant": "In", "share": 50}, "added_cations_1e14_per_cm2": {"In": 3.63, "U": 3.63}, "method": "Learned potentials made this structure. NEP89 quenched the two films, and PET-MAD relaxed them, and then, with every mass set to 25 u, melted the middle of the stack at 5000 K, held it at 3200 K for 4.5 ps, cooled it to 1400 K in 9 ps and then to 100 K, and relaxed it. r²SCAN at 500 eV (PAW, Γ point, dipole correction) then relaxed it for up to 12 steps, towards 0.12 eV/Å. Atoms tagged 0 stayed where the potentials put them, and those tagged 2 moved as one body. The undoped stacks' and crystalline oxides' values were calculated beforehand in the DFT code, with the same PAW files. A threshold shift is the vacuum step of a blank, which is the same stack with a layer of HfO₂, less this stack's.", "check_against_measurements": "This method missed its check: for six elements, differences between mean shifts were 0.32 V off, where 0.25 was allowed and predicting no change gives 0.44. That supports a large change's direction, and not its size. The other quantities are unchecked. No measured shift was compared for In. No measured shift was compared for U.", "limits": "There is no silicon channel, gate metal or fixed charge, and the layer was put at the interface by hand. The potentials have no explicit long-range electrostatics. PET-MAD's energies favour large dipoles more than r²SCAN's do, so it probably exaggerates differences between layers. The slab's free faces can set its gap. The melt's height is fixed by an assumed volume for each oxide, which the added thickness mostly repeats.", "note": "This is one small glass. Its step scatters from glass to glass by 0.6 to 1.2 V, depending on the layer, so only the mean of many is a prediction. A state's shares are as the DFT code divides it among the atoms, and another division would give other shares.", "zero_of_the_shifts": "The blank only adds HfO₂ to HfO₂, which should shift nothing, yet its vacuum step lies 0.26 ± 0.05 V from that of the stack with no layer, for an unknown cause. So the zero of these shifts is unsure by about that much, and those from the blank were mostly more negative than the measured ones. This layer's mean shift is negative from the blank and positive from the stack with no layer, so the calculation doesn't show which way it moves a threshold.", "threshold_shift_of_all_cells_V": {"mean": -0.14, "standard_error": 0.062, "cells": 125, "mean_from_the_stack_with_no_layer": 0.115}, "r2SCAN": {"vacuum_step_hafnia_less_silica_eV": 0.22, "slab_gap_eV": 0.64, "highest_filled_state_shares": {"Si": 0.0, "O": 0.95, "Hf": 0.05, "U": 0.0, "In": 0.0}, "lowest_empty_state_shares": {"Si": 0.0, "O": 0.1, "Hf": 0.0, "U": 0.9, "In": 0.0}, "threshold_shift_V": -1.468, "largest_force_left_eV_per_angstrom": 0.847, "dopants": {"In": {"effective_coordination_number": 4.34, "oxygen_bond_angstrom": 2.117, "share_of_its_oxygens_on_Si": 0.31, "share_of_its_oxygens_on_Hf": 0.62}, "U": {"effective_coordination_number": 4.84, "oxygen_bond_angstrom": 2.038, "share_of_its_oxygens_on_Si": 0.33, "share_of_its_oxygens_on_Hf": 0.57}}, "Si_O_Si_bridges": 42, "oxygens_on_one_Si": 12, "O_O_bonds": 0}, "structure_from_the_learned_potentials": {"cell_angstrom": [10.5, 10.5, 30.0], "elements": "Si O O O O O O Si O Si O O Si O Si Si O O O O O O O Si O Si Si Si O Si O O Si O Si O O O Si Si O O O O O O Si Si O O O O O O Si Si O O O O O Si Si O O O O Si O Si O Si Hf O O Hf O O Hf Hf Hf O O Hf O O Hf O O O O O O Hf Hf O O Hf O O O O O O O O Hf O O Hf O O Hf Hf O O Hf O O O O O O Hf O Hf O O O Hf O O O Hf Hf Hf Hf O O O O O Hf Hf O O U In O O O O In O O O O U O In O U U In O O O O O O", "tags": "11101010101011101001100101010110001111101001011000011100110100110100000121111222111222112121221211121112111222122122121122212111121221212121222211111111111111111111111111", "positions_angstrom": [[8.686, 3.576, 11.561], [2.585, 9.556, 11.582], [3.067, 0.171, 13.996], [4.388, 4.452, 6.185], [8.051, 2.104, 11.983], [7.135, 4.186, 6.117], [4.405, 0.883, 11.848], [8.097, 5.47, 6.493], [10.109, 0.938, 10.894], [2.338, 1.19, 5.929], [6.139, 1.416, 9.912], [5.652, 2.505, 7.562], [5.659, 7.553, 9.746], [6.582, 6.244, 10.173], [8.828, 7.204, 17.393], [0.326, 8.301, 8.554], [6.777, 8.695, 10.058], [5.387, 7.601, 8.162], [7.51, 8.94, 7.096], [9.161, 6.85, 13.873], [2.508, 0.764, 17.01], [2.685, 3.723, 7.897], [7.8, 0.941, 7.686], [0.67, 2.143, 11.114], [9.202, 10.196, 5.54], [8.953, 0.69, 11.987], [0.176, 9.542, 5.872], [2.951, 0.399, 12.398], [9.549, 5.746, 5.792], [4.792, 1.964, 10.698], [8.524, 7.148, 11.472], [5.148, 8.707, 5.9], [6.307, 1.23, 8.334], [0.181, 9.492, 7.486], [2.644, 8.122, 10.822], [5.191, 3.317, 11.492], [9.467, 8.432, 9.475], [4.207, 7.754, 10.436], [7.32, 5.123, 9.232], [5.132, 10.328, 6.157], [2.113, 8.496, 16.321], [1.743, 5.409, 5.957], [5.978, 4.854, 8.398], [10.286, 3.413, 11.689], [0.517, 6.892, 7.764], [3.565, 2.019, 9.618], [2.165, 7.051, 13.504], [0.481, 6.482, 6.19], [0.49, 7.967, 5.404], [2.345, 2.781, 5.471], [3.814, 0.568, 5.611], [8.061, 4.686, 12.626], [1.641, 8.312, 9.542], [1.878, 1.61, 12.038], [2.765, 4.144, 6.326], [6.256, 7.944, 6.832], [8.043, 4.005, 10.155], [7.63, 3.785, 16.865], [8.501, 5.274, 8.068], [1.647, 5.915, 14.509], [6.557, 0.323, 5.494], [7.849, 10.387, 6.425], [8.061, 6.371, 12.818], [10.292, 0.466, 18.06], [1.267, 0.123, 5.299], [1.05, 2.599, 9.625], [5.297, 0.058, 7.782], [2.272, 2.344, 8.642], [1.971, 1.234, 7.512], [5.749, 4.013, 7.008], [7.004, 6.656, 6.213], [8.297, 8.497, 10.591], [10.04, 2.317, 24.265], [1.821, 4.022, 20.898], [2.033, 2.243, 19.028], [3.447, 3.813, 18.977], [9.696, 0.818, 20.737], [3.642, 4.066, 24.692], [2.199, 7.565, 23.17], [4.79, 5.814, 24.258], [3.149, 0.48, 19.266], [1.395, 7.004, 18.483], [7.347, 4.042, 21.04], [10.038, 5.817, 24.274], [6.04, 5.815, 22.673], [6.082, 0.564, 24.64], [0.666, 2.124, 20.629], [4.215, 9.682, 20.369], [8.89, 7.568, 24.701], [10.062, 7.576, 16.279], [8.893, 0.573, 24.7], [1.883, 9.437, 18.998], [8.891, 4.065, 24.696], [4.789, 9.312, 24.264], [1.126, 5.838, 20.373], [0.789, 9.31, 22.689], [9.858, 2.829, 19.033], [8.611, 0.811, 19.129], [5.424, 4.663, 14.648], [0.833, 4.068, 24.638], [1.124, 8.353, 13.716], [9.153, 5.698, 17.731], [4.675, 3.658, 17.316], [3.317, 9.313, 22.876], [5.193, 7.576, 19.587], [5.332, 8.766, 15.426], [5.749, 5.838, 20.471], [8.569, 2.318, 22.876], [0.833, 0.567, 24.639], [7.455, 7.567, 23.167], [6.605, 6.766, 13.401], [3.642, 7.565, 24.691], [10.04, 9.316, 24.276], [8.469, 4.426, 19.126], [8.568, 9.319, 22.889], [3.314, 5.815, 22.875], [6.733, 9.564, 16.786], [0.796, 2.316, 22.683], [2.136, 0.8, 21.022], [6.682, 5.311, 18.904], [0.788, 5.82, 22.687], [3.32, 2.314, 22.882], [6.083, 4.072, 24.639], [6.066, 2.457, 20.614], [3.642, 0.563, 24.695], [0.484, 9.12, 17.629], [9.277, 8.387, 18.435], [9.552, 0.495, 13.453], [7.303, 2.414, 18.987], [7.456, 0.568, 23.172], [3.473, 5.785, 19.471], [8.567, 5.818, 22.886], [6.082, 7.561, 24.635], [3.207, 7.878, 19.375], [7.453, 4.068, 23.167], [6.161, 9.163, 20.522], [4.788, 2.315, 24.271], [4.062, 6.45, 16.464], [6.042, 2.321, 22.688], [9.769, 5.393, 20.279], [0.832, 7.567, 24.648], [6.043, 9.311, 22.682], [2.204, 4.065, 23.166], [2.205, 0.564, 23.168], [7.046, 9.837, 18.763], [7.847, 0.866, 16.875], [9.805, 8.773, 14.465], [6.158, 3.335, 13.25], [7.002, 0.593, 20.988], [2.159, 7.48, 21.038], [3.726, 7.348, 13.852], [8.042, 9.372, 15.115], [1.765, 6.119, 16.57], [4.245, 9.386, 17.765], [4.657, 1.874, 19.217], [7.121, 7.484, 21.098], [1.895, 4.349, 17.639], [5.328, 6.632, 15.082], [7.045, 2.237, 14.679], [9.019, 1.492, 15.215], [5.31, 0.762, 16.336], [3.52, 9.927, 15.961], [6.264, 2.544, 16.828], [0.78, 2.488, 17.345], [7.318, 7.541, 16.823], [2.116, 6.957, 11.847], [8.347, 9.75, 11.63], [4.734, 3.991, 20.642], [10.457, 2.786, 15.571], [0.052, 10.105, 15.695]]}, "structure_after_r2SCAN": {"cell_angstrom": [10.5, 10.5, 30.0], "elements": "Si O O O O O O Si O Si O O Si O Si Si O O O O O O O Si O Si Si Si O Si O O Si O Si O O O Si Si O O O O O O Si Si O O O O O O Si Si O O O O O Si Si O O O O Si O Si O Si Hf O O Hf O O Hf Hf Hf O O Hf O O Hf O O O O O O Hf Hf O O Hf O O O O O O O O Hf O O Hf O O Hf Hf O O Hf O O O O O O Hf O Hf O O O Hf O O O Hf Hf Hf Hf O O O O O Hf Hf O O U In O O O O In O O O O U O In O U U In O O O O O O", "tags": "11101010101011101001100101010110001111101001011000011100110100110100000121111222111222112121221211121112111222122122121122212111121221212121222211111111111111111111111111", "positions_angstrom": [[8.666, 3.685, 11.615], [2.606, 9.678, 11.544], [2.996, 0.265, 14.02], [4.388, 4.452, 6.185], [8.032, 2.208, 12.026], [7.135, 4.186, 6.117], [4.401, 1.015, 11.919], [8.097, 5.47, 6.493], [10.08, 1.043, 10.884], [2.338, 1.19, 5.929], [6.125, 1.419, 9.913], [5.652, 2.505, 7.562], [5.641, 7.589, 9.746], [6.552, 6.275, 10.167], [8.58, 7.143, 17.275], [0.326, 8.301, 8.554], [6.759, 8.74, 10.014], [5.387, 7.601, 8.162], [7.51, 8.94, 7.096], [9.004, 7.113, 13.868], [2.414, 0.893, 16.962], [2.685, 3.723, 7.897], [7.8, 0.941, 7.686], [0.649, 2.238, 11.111], [9.202, 10.196, 5.54], [8.913, 0.782, 11.956], [0.176, 9.542, 5.872], [2.932, 0.498, 12.424], [9.549, 5.746, 5.792], [4.784, 2.011, 10.686], [8.501, 7.224, 11.429], [5.148, 8.707, 5.9], [6.307, 1.23, 8.334], [0.181, 9.492, 7.486], [2.642, 8.215, 10.84], [5.186, 3.412, 11.386], [9.457, 8.456, 9.446], [4.195, 7.82, 10.436], [7.31, 5.152, 9.239], [5.132, 10.328, 6.157], [1.941, 8.531, 16.404], [1.743, 5.409, 5.957], [5.978, 4.854, 8.398], [10.274, 3.509, 11.697], [0.517, 6.892, 7.764], [3.556, 1.992, 9.607], [2.066, 7.249, 13.556], [0.481, 6.482, 6.19], [0.49, 7.967, 5.404], [2.345, 2.781, 5.471], [3.814, 0.568, 5.611], [8.055, 4.831, 12.65], [1.633, 8.35, 9.547], [1.853, 1.7, 12.037], [2.765, 4.144, 6.326], [6.256, 7.944, 6.832], [8.037, 4.072, 10.192], [7.125, 4.144, 16.909], [8.501, 5.274, 8.068], [1.479, 6.13, 14.527], [6.557, 0.323, 5.494], [7.849, 10.387, 6.425], [7.979, 6.514, 12.786], [9.961, 0.437, 18.103], [1.267, 0.123, 5.299], [1.046, 2.649, 9.611], [5.297, 0.058, 7.782], [2.272, 2.344, 8.642], [1.971, 1.234, 7.512], [5.749, 4.013, 7.008], [7.004, 6.656, 6.213], [8.279, 8.568, 10.548], [9.987, 2.707, 24.271], [1.869, 4.307, 20.908], [1.84, 2.506, 18.96], [3.216, 4.14, 18.876], [9.574, 1.234, 20.811], [3.589, 4.456, 24.698], [2.147, 7.955, 23.176], [4.738, 6.204, 24.264], [2.943, 0.753, 19.295], [0.931, 7.311, 18.559], [7.264, 4.406, 20.988], [9.985, 6.206, 24.28], [5.987, 6.205, 22.679], [6.029, 0.954, 24.645], [0.549, 2.524, 20.628], [4.054, 9.961, 20.3], [8.838, 7.958, 24.706], [9.91, 7.683, 16.218], [8.841, 0.963, 24.706], [1.717, 9.697, 18.983], [8.838, 4.455, 24.701], [4.736, 9.702, 24.27], [1.055, 6.132, 20.458], [0.737, 9.7, 22.694], [9.724, 2.899, 18.845], [8.458, 1.126, 19.23], [5.202, 4.885, 14.475], [0.78, 4.458, 24.644], [1.028, 8.574, 13.648], [9.304, 5.676, 17.397], [4.42, 3.781, 17.196], [3.265, 9.703, 22.882], [4.932, 7.694, 19.907], [5.284, 8.978, 15.449], [6.164, 6.239, 20.511], [8.516, 2.708, 22.882], [0.781, 0.956, 24.644], [7.402, 7.957, 23.172], [6.492, 6.924, 13.276], [3.589, 7.954, 24.696], [9.988, 9.706, 24.281], [8.467, 4.588, 18.95], [8.516, 9.709, 22.895], [3.261, 6.205, 22.881], [6.692, 9.69, 16.832], [0.744, 2.705, 22.688], [1.998, 1.172, 21.018], [7.247, 6.22, 18.881], [0.735, 6.209, 22.692], [3.268, 2.704, 22.887], [6.03, 4.461, 24.644], [5.888, 2.863, 20.61], [3.59, 0.953, 24.7], [0.24, 9.153, 17.73], [8.861, 8.412, 18.25], [9.492, 0.563, 13.429], [7.138, 2.785, 19.006], [7.403, 0.958, 23.178], [2.835, 6.051, 19.259], [8.514, 6.208, 22.891], [6.029, 7.951, 24.64], [3.039, 8.108, 19.352], [7.4, 4.458, 23.172], [5.978, 9.515, 20.569], [4.736, 2.705, 24.277], [4.198, 6.646, 16.47], [5.99, 2.711, 22.694], [9.811, 5.256, 20.195], [0.779, 7.957, 24.654], [5.99, 9.701, 22.687], [2.151, 4.454, 23.172], [2.152, 0.954, 23.173], [6.84, 10.052, 18.793], [7.632, 1.164, 16.986], [9.745, 8.96, 14.488], [5.978, 3.442, 13.234], [6.866, 0.956, 20.943], [2.045, 7.835, 21.045], [3.58, 7.664, 13.994], [8.007, 9.794, 15.227], [1.121, 6.247, 16.602], [4.07, 9.357, 17.759], [4.463, 2.178, 19.298], [7.178, 7.967, 21.094], [1.716, 4.45, 17.39], [5.302, 6.808, 15.034], [6.798, 2.381, 14.722], [8.723, 1.516, 15.184], [5.174, 0.805, 16.507], [3.382, 9.933, 15.986], [6.027, 2.649, 16.92], [0.68, 2.542, 17.2], [7.177, 7.522, 16.469], [2.118, 7.088, 11.9], [8.313, 9.855, 11.542], [4.843, 4.602, 20.147], [10.193, 2.785, 15.512], [0.064, 10.175, 15.713]]}, "run_times": ["melt and quench of 2 cells with the learned potential PET-MAD, 64 runs (170 atoms): 2,720 to 5,560 s each on 4 vCPUs (AMD EPYC, Intel Xeon).", "r²SCAN relaxation, 128 runs (170 atoms): 458 to 3,159 s each on 16 vCPUs (AMD EPYC, Intel Xeon).", "HSE06 single point, 4 runs (170 atoms): 828 to 1,350 s each on 16 vCPUs (AMD EPYC, Intel Xeon)."]}